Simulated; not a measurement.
{"formula": "TlCdAsTe3", "space_group": "P2_1/m", "property": "orbital make-up of the electronic states", "method": {"name": "r²SCAN+rVV10, with Löwdin's projections of the states", "program": "our DFT code", "known_error": "In our tests on 61 crystals, our DFT code and VASP agreed within 0.05 eV on a centre and 1 point on a share nine times in ten, but another choice of orbitals often changes a share by 10 to 60% of itself, and typically moves a centre by 0.1 eV, or by 0.3 for an early metal's d and 0.7 for a metal's p."}, "notes": ["Our DFT code projects the states on free atoms' orbitals, made orthogonal by Löwdin's method, and our own script averages over energy, so counts and shares are approximate.", "A shell's centre is the mean energy of the middle 80% of its filled states, over all its element's atoms, and its marks are the means around their 10% and 90% points. Its count includes its share of the bonds, so a formally empty shell has one too.", "In our tests against measurement (in arXiv:1505.05245 and arXiv:2007.11150), r²SCAN put the d states of Zn and Cd 1.6 to 3.2 eV too high.", "Energies are from the valence-band top, and states are counted down to −17 eV. A shell may have gaps between its marks, so its centre is a mean and needn't be a level. Weight in a distant band can pull a mark far out, and the centre too.", "The shares of the highest filled and the lowest empty state are means over any states that are degenerate with them. Those within 0.3 eV can differ, since a flatter band nearby can outweigh that state.", "The rest of the states lies in shells that aren't named, such as most elements' outer s, or in no orbital, as between the atoms. Most metals' empty p shells aren't projected on, so their neighbours' counts and shares take in part of that weight.", "These states are calculated without spin–orbit coupling, which would split Te 5p and Tl 6p.", "The remaining notes are on the crystal's structure and ground state.", "Without spin–orbit coupling, a narrow gap in r²SCAN+rVV10 of a compound of Sb, Te, Hg or Tl can be too wide as well as too narrow.", "With spin–orbit coupling a gap in r²SCAN+rVV10 is usually too narrow, so it needn't be nearer the real one than the gap without."], "structure": {"cell": {"a": 8.681, "b": 4.353, "c": 10.292, "beta": 105.37}, "sites": [["Tl", "2e", 0.2129, 0.25, 0.256], ["Cd", "2e", 0.0873, 0.25, 0.6138], ["As", "2e", 0.6749, 0.25, 0.1127], ["Te", "2e", 0.1067, 0.25, 0.8912], ["Te", "2e", 0.547, 0.25, 0.85], ["Te", "2e", 0.7466, 0.25, 0.4649]], "relaxed_in": "r²SCAN+rVV10", "starting_structure": "a calculated one from the Alexandria database"}, "values": {"filled_shells": {"Tl 6s": {"electrons_per_atom": 1.9, "centre_eV": -4.9, "lower_mark_eV": -6.2, "upper_mark_eV": -1.2}, "Tl 6p": {"electrons_per_atom": 1.2, "centre_eV": -3.83, "lower_mark_eV": null, "upper_mark_eV": -0.9}, "Cd 4d": {"electrons_per_atom": 10.0, "centre_eV": -8.53, "lower_mark_eV": -9.0, "upper_mark_eV": -8.3}, "As 4s": {"electrons_per_atom": 1.9, "centre_eV": -10.34, "lower_mark_eV": -13.2, "upper_mark_eV": -3.0}, "As 4p": {"electrons_per_atom": 3.0, "centre_eV": -3.68, "lower_mark_eV": -8.7, "upper_mark_eV": -1.7}, "Te 5s": {"electrons_per_atom": 1.8, "centre_eV": -10.62, "lower_mark_eV": -12.3, "upper_mark_eV": -6.7}, "Te 5p": {"electrons_per_atom": 4.4, "centre_eV": -2.09, "lower_mark_eV": -5.2, "upper_mark_eV": -0.5}}, "shares_within_0.3_eV_of_the_valence_band_top_percent": {"Te 5p": 81, "Tl 6s": 7, "As 4s": 4, "As 4p": 2, "Tl 6p": 2, "Cd 4d": 1, "the rest": 2}, "shares_within_0.3_eV_of_the_conduction_band_bottom_percent": {"As 4p": 39, "Te 5p": 32, "Tl 6p": 14, "Te 5s": 9, "Tl 6s": 1, "the rest": 4}, "shares_of_the_highest_filled_state_percent": {"Te 5p": 80, "Tl 6s": 14, "As 4p": 2, "Cd 4d": 1, "the rest": 2}, "shares_of_the_lowest_empty_state_percent": {"As 4p": 40, "Te 5p": 24, "Tl 6p": 18, "Te 5s": 12, "Tl 6s": 1, "the rest": 5}}, "ground_state": {"method": "r²SCAN+rVV10", "program": "our DFT code", "energy_above_hull_meV_per_atom": 28, "magnetic_order": "none"}, "notes_on_the_results": {"notes": ["Part of Tl 6p lies far down, among the s bands, which pull its lower mark down to −11.3 eV, so that isn't given as a value."]}, "run_times": {"this_property": ["Our DFT code, r²SCAN+rVV10 single point with density of states (12 atoms, 54 k-points, 546-point k-mesh for the density of states): 44 s on 16 vCPUs (Intel Xeon)."]}}